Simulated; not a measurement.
{"formula": "Ba3Y2O6", "space_group": "I4/mmm", "property": "point defect", "of": {"defect": "Yb on Y's site"}, "method": {"name": "r²SCAN supercell at one k-point, searched from several starting structures in PBEsol, corrected for its size, and set against HSE06's band edges", "program": "VASP 6.6.1, with our DFT code for the band edges and the permittivity, and pydefect 0.10.1 for the correction", "known_error": "Levels of a 4f shell weren't checked against measurement, but in r²SCAN Eu's lay 1.1 and 2.9 eV nearer the valence band, in two crystals, than an empirical model of spectra puts them; formation energies were 0.5 eV off for Schottky and Frenkel pairs, nearly all in halides, and a like calculation of neutral oxygen vacancies was 0.8 eV off."}, "notes": ["Charges from +1 to −1 were calculated, in a supercell of 55 atoms whose images lie 9.8 Å apart. There, at one mean-value k-point, away from Γ, VASP relaxed eleven defect structures with PBEsol, and then, with r²SCAN, the best at each charge that the defect held. A relaxation stops, often at its first step in the second functional, once it is predicted to gain under 4 meV more in the first or 8 meV in the second, and that gain is counted. One that runs out of steps may have up to 50 meV left. The size correction (after Kumagai and Oba) uses a static permittivity of 21 to 59 by axis.", "Each charge's spin was chosen at a k-point that splits degenerate levels, and in PBEsol unless another came close there, so a higher one may be the true one. Only the nearest neighbours are listed, so longer bonds may be left out.", "The remaining notes are on the crystal's structure and ground state.", "The gap in r²SCAN is typically 20 to 30% too narrow, by our tests."], "caution": "Some of these results are doubtful; see the notes after them.", "values": {"stable_charges": null, "transition_levels": null, "formation_energy_with_fermi_level_at_valence_band_top_eV": null, "formation_energy_with_fermi_level_in_mid_gap_eV": null}, "structure": {"cell": {"a": 4.374, "c": 21.475}, "sites": [["Ba", "2a", 0, 0, 0], ["Ba", "4e", 0, 0, 0.1828], ["Y", "4e", 0, 0, 0.3987], ["O", "4e", 0, 0, 0.3001], ["O", "8g", 0, 0.5, 0.0826]], "relaxed_in": "r²SCAN", "starting_structure": "a calculated one from the Materials Project"}, "ground_state": {"method": "r²SCAN", "program": "our DFT code", "energy_above_hull_meV_per_atom": 48, "magnetic_order": "none"}, "notes_on_the_results": {"notes": ["The band edges are HSE06's, by our DFT code, 4.0 eV apart. Aligned by the mean electrostatic potential, HSE06's valence-band top lies 0.74 eV below r²SCAN's, and its conduction-band bottom 0.34 eV above r²SCAN's, whose gap is 2.91 eV with the supercell's settings. Unless it is said below, a deep level stays put while those edges move, so its depth changes by that edge's shift.", "The defect's levels aren't settled, since at a charge of +1 and 0 a run didn't finish or didn't settle.", "The study goes on without counting those runs of the defect, so none of the numbers below is settled. As the Fermi level rises through the gap, the defect's charge goes from +1 to 0, then −1. (+1/0) lies 0.75 eV above the valence-band top and 3.24 eV below the conduction-band bottom. (0/−1) lies 3.46 eV above the valence-band top and 0.53 eV below the conduction-band bottom. A missing state could only deepen the acceptor level.", "At a charge of −1, it has 5 O at 2.15 to 2.24 Å, where Y had 5 O at 2.12 to 2.22 Å. At a charge of 0, with one unpaired electron and 92% of the atoms' spin on one Yb, it has 5 O at 2.09 to 2.19 Å, where Y had 5 O at 2.12 to 2.22 Å. At a charge of +1, with two unpaired electrons and 54% of the atoms' spin on one Yb, it has 5 O at 2.06 to 2.14 Å, where Y had 5 O at 2.12 to 2.22 Å.", "Formation energy, not settled: −0.14 eV with the Fermi level in mid-gap (−0.89 eV at the valence-band top and −0.67 eV at the conduction-band bottom), under the conditions of growth that favour the defect most, with chemical potentials, counted from the elements at 0 K, of −2.32 eV for Yb and −3.34 eV for Y, in equilibrium with solid BaY₂O₄ from the Materials Project and solid BaYb₂O₄ from the Materials Project. Where the energy is below zero, the defect would form until it had moved the Fermi level. These energies put the crystal 48 meV per atom above its competing phases of other formulas, so it is taken as level with them, which narrows the chemical potentials' range or fixes them.", "At a charge of −1 the defect can capture a hole from the valence-band top, which frees 3.46 eV. Its luminescence isn't settled, since its levels aren't, so these numbers are only for information. The atoms then move, by 2.1 amu^½ Å in mass-weighted distance, and give 0.70 eV to phonons, so the emission peaks at 2.76 eV. Of that relaxation, 0.43 eV is the correction for the cell's size, mostly for the ions' polarisation beyond it. The motion and its forces are only those within the cell. By the forces that set off that motion, the phonons' mean energy is 57 meV, and so the Huang–Rhys factor is 12. That makes the band 0.47 eV wide at half its height in the cold, and 0.53 eV at 300 K. The two states' parabolas cross 2.7 eV up, which is the classical barrier to capture without light. Any error in HSE06's gap passes into these energies.", "At a charge of +1, 0 and −1 at least one starting structure didn't settle, or rearranged the whole cell, and is left out. Where Yb has a partly filled d or f shell, its levels are less sure, since r²SCAN misplaces such a shell. Spin–orbit coupling is left out, though it is strong in the f shell of Yb.", "The remaining notes are on the crystal's structure and ground state.", "Learned potentials relaxed some other structures of this formula and put them higher, and DFT didn't calculate them, so one may still be lower."]}, "run_times": {"this_property": ["Our DFT code, r²SCAN single point (11 atoms, 64 k-points): 3 s on 4 vCPUs (AMD EPYC 9R45).", "Our DFT code, HSE06 single point (11 atoms, 64 k-points): 11 min on 16 vCPUs (AMD EPYC).", "Our DFT code, r²SCAN single point with band energies (11 atoms, 147 k-points, bands at 4 k-points): 9 s on 4 vCPUs (AMD EPYC).", "Our DFT code, r²SCAN DFPT Γ-point phonons, permittivity and Born charges with their ground state (11 atoms, 72 k-points, further k-points of its own for the field's response): 20 s on 16 vCPUs (AMD EPYC).", "pydefect, finite-size charge corrections, 7 runs: 2 to 3 s each on 4 vCPUs (AMD EPYC), summing to 19 s.", "Its runs, timed or not, include those on the perfect crystal, and any on an element, but not those behind its hull of competing phases."]}}